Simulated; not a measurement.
{"formula": "Sn4Te3S", "space_group": "R-3m", "property": "band gap", "method": {"name": "HSE06, without phonons or spin–orbit coupling, but for the values that name the coupling", "program": "dft", "known_error": "In our tests HSE06 closed several narrow gaps, of up to 0.3 eV, and an optical one of 0.75 eV. A zero can also be false where the real crystal has a lower symmetry."}, "notes": ["The calculation keeps the crystal's symmetry, so it could miss a gap that needs orbitals or charges to order, or atoms to pair.", "The remaining notes are on the crystal's structure and ground state.", "The ground state's two gaps alone don't show whether spin–orbit coupling has inverted the bands."], "caution": "The crystal's structure or ground state is in some doubt; see the notes after the results.", "structure": {"cell": {"a": 4.385, "c": 42.671}, "sites": [["Sn", "6c", 0, 0, 0.1317], ["Sn", "6c", 0, 0, 0.3772], ["Te", "3a", 0, 0, 0], ["Te", "6c", 0, 0, 0.2455], ["S", "3b", 0, 0, 0.5]], "relaxed_in": "r²SCAN+rVV10", "starting_structure": "a calculated one from the Alexandria database"}, "values": {"band_gap_eV": 0.0, "band_gap_with_spin_orbit_eV": 0.0}, "ground_state": {"method": "r²SCAN+rVV10", "program": "dft", "energy_above_hull_meV_per_atom": 38, "band_gap_eV": 0.0, "band_gap_with_spin_orbit_eV": 0.08, "magnetic_order": "none"}, "notes_on_the_results": {"notes": ["The bands touch, cross or nearly do, so any gap is under 0.05 eV.", "The band edges aren't followed once the gap has closed, so how far the bands overlap or have crossed is unknown.", "When HSE06 is made self-consistent with spin–orbit coupling, any gap is still under 0.05 eV.", "The remaining notes are on the crystal's structure and ground state.", "The ground state's bands, in r²SCAN+rVV10, touch or overlap only slightly, and that functional can close a real gap."]}, "run_times": {"this_property": ["HSE06 single point with band energies (8 atoms, 100 k-points, bands at 5 k-points): 40 s on 16 vCPUs (Intel Xeon).", "HSE06+SOC single point with band energies (8 atoms, 100 k-points, bands at 1 k-point): 79 s on 32 vCPUs (AMD EPYC).", "Together these used 53 vCPU-minutes."]}}